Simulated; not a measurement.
{"material": "amorphous Ba₀.₈Si₀.₂O₁.₂ on GaN", "family": "amorphous insulators on GaN and silicon carbide", "design": {"channel": "GaN", "host": "Ba", "guest": "Si", "share": 0.2, "nitrogen": 0}, "what": "one cell of amorphous Ba₀.₈Si₀.₂O₁.₂", "formula": "Ba36O54Si9", "method": "Quenched from the melt with the learned potential PET-MAD, which also gave the vibrations, and relaxed with its cell in r²SCAN (our DFT code). The gap with vibrations is from one snapshot, so its difference from the gap at rest is noisy. A gap is at Γ. It passes over one filled level for every 20 anions, and up to as many empty ones that are spread over fewer than ten atoms. Our DFT code is version 0.2.0, and VASP is version 6.6.1, in our patched build r10. PET-MAD gives forces in two ways, as the gradient of its energy and by a quicker direct prediction, which needn't agree with it. This cell was quenched with the gradient, and the glasses in the method's own check against measurements with the direct forces. The optical permittivity is from r²SCAN in VASP.", "check_against_measurements": {"summary": "Barriers for holes were compared with 18 photoemission values from three groups, mostly of simple oxides on GaN. A change of insulator within one group's values was 0.63 eV off, against 1.03 eV for predicting no change, but among the metal oxides alone it was hardly better than predicting no change. Barriers for electrons failed the same check (1.6 eV off, no better than no change), and oxynitrides, the interface's own dipole and the other properties are unchecked.", "properties": {"barrier for holes": {"bar": "missed, with an error in a change of 0.63 eV, where 0.5 was allowed and predicting no change gives 1.03", "least_change_taken_as_resolved": "0.65 eV"}}, "failed": {"barrier for electrons": "an error in a change of 1.63 eV, against a bar of 0.50 and 1.60 for predicting no change"}}, "known_limit": "Against 12 measured cases on GaN and SiC, ten of this method's conduction edges were within about 0.8 eV, as often high as low. MgO's was about 3 eV too low, and that of an oxide of Al and Ti 1.5 eV too high. So a change in the barrier for electrons between insulators was no better than predicting none.", "caveats": ["By our own rule, a cell is partly crystallised if its cations' strongest Bragg peak is over half a perfect crystal's. Glassy ones have 0.15 to 0.4 of it, and some lie between.", "The hybrid's gaps of these glasses can miss those of real films by about 2 eV either way. Silica's is 9.9 eV against a measured 8.9 (Afanas'ev and Stesmans, 2000), and MgO's barriers on GaN are 2.3 eV for holes and 0.1 for electrons, against a measured 1.2 and 2.8 (Supardan and colleagues, 2019)."], "quench_ps": 13.8, "partly_crystallised": false, "density_g_cm3": 4.782, "optical_permittivity_zz": 3.175, "gap_ev": {"r2scan": 2.969, "hse06": 3.872, "dielectric_dependent_pbe0": 5.126, "dielectric_dependent_pbe0_with_vibrations": 5.021}, "cations": {"Ba": {"anions_around": 5.472, "median_bond_angstrom": 2.705}, "Si": {"anions_around": 4.0, "median_bond_angstrom": 1.642}}, "largest_force_left_ev_angstrom": 0.044, "structure_from_learned_potential": {"lattice_angstrom": [[12.796, 0.0, 0.0], [0.0, 12.796, 0.0], [0.0, 0.0, 12.796]], "sites_fractional": [["O", 0.9055, 0.3658, 0.9537], ["Ba", 0.8318, 0.2182, 0.552], ["O", 0.9982, 0.3654, 0.3184], ["O", 0.9542, 0.5517, 0.4002], ["Ba", 0.1409, 0.234, 0.3845], ["Ba", 0.3339, 0.819, 0.9666], ["O", 0.592, 0.4687, 0.9333], ["Ba", 0.9239, 0.7265, 0.948], ["O", 0.4586, 0.1988, 0.0175], ["O", 0.4363, 0.615, 0.9553], ["Ba", 0.7538, 0.4382, 0.0611], ["O", 0.4284, 0.1821, 0.7417], ["Si", 0.1208, 0.6221, 0.1089], ["O", 0.3499, 0.6538, 0.375], ["O", 0.0823, 0.1797, 0.5708], ["Ba", 0.1529, 0.5103, 0.3652], ["Ba", 0.5651, 0.2215, 0.592], ["Ba", 0.0274, 0.3867, 0.1083], ["O", 0.9605, 0.2374, 0.7326], ["Ba", 0.3415, 0.3258, 0.1235], ["O", 0.1568, 0.6343, 0.5423], ["O", 0.3928, 0.4139, 0.9354], ["Ba", 0.4937, 0.9796, 0.7271], ["Ba", 0.5701, 0.1159, 0.1482], ["O", 0.7263, 0.2547, 0.1558], ["O", 0.6657, 0.0545, 0.6311], ["Si", 0.1718, 0.5394, 0.63], ["O", 0.3474, 0.2063, 0.4654], ["O", 0.8465, 0.9779, 0.4134], ["Ba", 0.9517, 0.6596, 0.5763], ["Ba", 0.3414, 0.7635, 0.6169], ["O", 0.4839, 0.48, 0.1119], ["Ba", 0.2942, 0.128, 0.9336], ["O", 0.4904, 0.3564, 0.4483], ["O", 0.4884, 0.7806, 0.1719], ["O", 0.1914, 0.4324, 0.5618], ["Si", 0.4018, 0.2897, 0.3823], ["O", 0.1885, 0.5125, 0.1258], ["O", 0.5014, 0.9556, 0.2822], ["Ba", 0.2426, 0.5343, 0.8867], ["Ba", 0.6431, 0.8398, 0.0183], ["Ba", 0.002, 0.181, 0.9369], ["Ba", 0.7999, 0.9714, 0.7453], ["O", 0.4439, 0.955, 0.0773], ["O", 0.7516, 0.6685, 0.9888], ["O", 0.281, 0.5644, 0.6933], ["Ba", 0.2695, 0.2605, 0.6498], ["O", 0.9578, 0.7998, 0.4089], ["Ba", 0.6403, 0.6339, 0.8342], ["Ba", 0.6947, 0.4942, 0.5594], ["O", 0.7012, 0.1852, 0.4066], ["O", 0.3132, 0.8824, 0.2325], ["O", 0.9275, 0.8488, 0.1124], ["Si", 0.0432, 0.1523, 0.6899], ["O", 0.6278, 0.8453, 0.8078], ["O", 0.1625, 0.2523, 0.0311], ["O", 0.1795, 0.6882, 0.0168], ["Ba", 0.3648, 0.6259, 0.1781], ["Ba", 0.5453, 0.2791, 0.8718], ["O", 0.4876, 0.8894, 0.5305], ["O", 0.9436, 0.0532, 0.0813], ["O", 0.1061, 0.0623, 0.3216], ["Ba", 0.1156, 0.9488, 0.1487], ["O", 0.5447, 0.6335, 0.5528], ["O", 0.8327, 0.4772, 0.2493], ["Si", 0.4341, 0.896, 0.1901], ["O", 0.9871, 0.0374, 0.6893], ["Ba", 0.1485, 0.9299, 0.7763], ["Ba", 0.8951, 0.4217, 0.7703], ["O", 0.0729, 0.5343, 0.7104], ["Si", 0.8489, 0.8552, 0.4491], ["O", 0.7874, 0.602, 0.6904], ["O", 0.1856, 0.9624, 0.9607], ["Si", 0.8664, 0.9523, 0.0647], ["Ba", 0.3911, 0.5188, 0.509], ["O", 0.8429, 0.9248, 0.9415], ["Ba", 0.6592, 0.7798, 0.6155], ["O", 0.853, 0.8476, 0.5784], ["Ba", 0.8936, 0.6889, 0.2458], ["O", 0.3082, 0.3683, 0.3403], ["O", 0.2232, 0.9023, 0.5313], ["O", 0.7558, 0.9765, 0.1254], ["O", 0.0009, 0.5916, 0.0777], ["O", 0.4555, 0.2315, 0.2833], ["Ba", 0.8484, 0.1281, 0.2496], ["Ba", 0.5329, 0.7525, 0.378], ["Ba", 0.0455, 0.9837, 0.4923], ["Ba", 0.646, 0.0037, 0.4304], ["O", 0.1183, 0.6827, 0.2213], ["Ba", 0.1906, 0.7761, 0.3797], ["Si", 0.901, 0.4447, 0.3528], ["O", 0.7108, 0.333, 0.6647], ["O", 0.3325, 0.8676, 0.7798], ["O", 0.7433, 0.7938, 0.4101], ["Si", 0.4783, 0.497, 0.9852], ["Ba", 0.3501, 0.0071, 0.416], ["O", 0.1458, 0.1441, 0.7678], ["Ba", 0.6538, 0.3459, 0.3085], ["O", 0.8262, 0.3905, 0.4401]]}, "structure_after_r2scan": {"lattice_angstrom": [[12.372, 0.353, 0.706], [0.353, 13.599, 0.153], [0.706, 0.153, 12.558]], "sites_fractional": [["O", 0.9216, 0.4062, 0.9463], ["Ba", 0.7977, 0.2079, 0.5583], ["O", 0.0072, 0.3902, 0.3177], ["O", 0.9095, 0.5417, 0.426], ["Ba", 0.1138, 0.2335, 0.3795], ["Ba", 0.3576, 0.8376, 0.9685], ["O", 0.6162, 0.4547, 0.8998], ["Ba", 0.9475, 0.6976, 0.9253], ["O", 0.4602, 0.1955, 0.0046], ["O", 0.462, 0.5986, 0.953], ["Ba", 0.7493, 0.4587, 0.0581], ["O", 0.3956, 0.1846, 0.7387], ["Si", 0.1561, 0.6251, 0.1277], ["O", 0.3717, 0.6478, 0.373], ["O", 0.0544, 0.1862, 0.5804], ["Ba", 0.1464, 0.5061, 0.3785], ["Ba", 0.522, 0.207, 0.5633], ["Ba", 0.0373, 0.4171, 0.1054], ["O", 0.9083, 0.236, 0.7478], ["Ba", 0.3417, 0.3314, 0.1188], ["O", 0.1583, 0.6313, 0.5444], ["O", 0.4041, 0.4181, 0.9275], ["Ba", 0.4728, 0.9825, 0.7329], ["Ba", 0.5705, 0.1123, 0.1296], ["O", 0.775, 0.2413, 0.1316], ["O", 0.6506, 0.0619, 0.6325], ["Si", 0.1635, 0.565, 0.6561], ["O", 0.3226, 0.2065, 0.4644], ["O", 0.8543, 0.9697, 0.405], ["Ba", 0.9444, 0.6661, 0.575], ["Ba", 0.3188, 0.7792, 0.622], ["O", 0.512, 0.4574, 0.096], ["Ba", 0.2797, 0.1502, 0.9389], ["O", 0.4617, 0.3519, 0.4302], ["O", 0.5159, 0.7805, 0.178], ["O", 0.1508, 0.4493, 0.6271], ["Si", 0.3784, 0.2853, 0.3741], ["O", 0.2257, 0.5193, 0.1418], ["O", 0.5082, 0.9503, 0.2845], ["Ba", 0.2662, 0.5631, 0.8993], ["Ba", 0.6665, 0.8336, 0.0192], ["Ba", 0.9492, 0.2166, 0.9654], ["Ba", 0.7821, 0.963, 0.7463], ["O", 0.4842, 0.9469, 0.0755], ["O", 0.7642, 0.6513, 0.9958], ["O", 0.2819, 0.581, 0.6971], ["Ba", 0.2335, 0.2657, 0.6557], ["O", 0.9716, 0.7977, 0.4021], ["Ba", 0.6546, 0.6362, 0.845], ["Ba", 0.7016, 0.4857, 0.5697], ["O", 0.6986, 0.1641, 0.3853], ["O", 0.3257, 0.8836, 0.2279], ["O", 0.9338, 0.8374, 0.1064], ["Si", 0.0062, 0.1572, 0.7045], ["O", 0.6167, 0.844, 0.8146], ["O", 0.1454, 0.2675, 0.0453], ["O", 0.2403, 0.7055, 0.0753], ["Ba", 0.4112, 0.6188, 0.1711], ["Ba", 0.546, 0.2805, 0.8355], ["O", 0.4971, 0.8777, 0.556], ["O", 0.9733, 0.0228, 0.0392], ["O", 0.1225, 0.0603, 0.3268], ["Ba", 0.1206, 0.9418, 0.1634], ["O", 0.5572, 0.6255, 0.5441], ["O", 0.8344, 0.4858, 0.2452], ["Si", 0.456, 0.8918, 0.1911], ["O", 0.9647, 0.0455, 0.7023], ["Ba", 0.1078, 0.9599, 0.8437], ["Ba", 0.9377, 0.4357, 0.7552], ["O", 0.0641, 0.6012, 0.7467], ["Si", 0.8563, 0.855, 0.4446], ["O", 0.7997, 0.5825, 0.6973], ["O", 0.2228, 0.9775, 0.9913], ["Si", 0.8899, 0.9333, 0.0384], ["Ba", 0.4019, 0.5246, 0.5154], ["O", 0.8849, 0.8937, 0.9156], ["Ba", 0.6486, 0.7685, 0.6188], ["O", 0.8461, 0.8502, 0.5779], ["Ba", 0.8915, 0.6907, 0.2494], ["O", 0.2771, 0.3538, 0.334], ["O", 0.2177, 0.8948, 0.5025], ["O", 0.769, 0.9765, 0.0904], ["O", 0.0674, 0.6056, 0.0451], ["O", 0.4442, 0.2252, 0.2739], ["Ba", 0.8511, 0.0976, 0.2327], ["Ba", 0.5382, 0.7537, 0.3844], ["Ba", 0.0378, 0.985, 0.5062], ["Ba", 0.6411, 0.9931, 0.4364], ["O", 0.0971, 0.6543, 0.2457], ["Ba", 0.2016, 0.7641, 0.3686], ["Si", 0.8879, 0.4467, 0.3534], ["O", 0.643, 0.3187, 0.6369], ["O", 0.2978, 0.8704, 0.7849], ["O", 0.7517, 0.7994, 0.4092], ["Si", 0.4996, 0.4813, 0.9693], ["Ba", 0.3217, 0.0209, 0.3866], ["O", 0.1033, 0.1564, 0.7845], ["Ba", 0.6604, 0.3207, 0.2948], ["O", 0.8089, 0.3706, 0.4233]]}, "run_times": ["r²SCAN and HSE06 on the channel's crystal in our DFT code (4 atoms): 11 s on 16 vCPUs (Intel Xeon).", "melt and quench of the insulator on the channel with PET-MAD, 10 runs (276 atoms): 1,271 to 3,115 s each on 16 vCPUs (AMD EPYC).", "r²SCAN relaxation of the stack in our DFT code, 10 runs (366 atoms): 627 to 1,611 s each on 16 vCPUs (Intel Xeon).", "melt, quench and vibrations of the glass with PET-MAD, on its energy's gradient, 6 runs (99 atoms): 2,993 to 3,526 s each on 4 vCPUs (AMD EPYC).", "r²SCAN relaxation of the glass in our DFT code, 6 runs (99 atoms): 310 to 1,284 s each on 16 vCPUs (AMD EPYC, Intel Xeon).", "levels of the glass in our DFT code, once with HSE06 and twice with dielectric-dependent PBE0, 6 runs (99 atoms): 324 to 352 s each on 16 vCPUs (AMD EPYC)."]}